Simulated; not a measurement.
{"formula": "BaAu4Sb4", "space_group": "P4_2/n", "property": "electric field gradients and quadrupole couplings", "method": {"name": "r²SCAN+rVV10", "program": "dft", "known_error": "These runs use's own PAW data, which differ from the ground state's."}, "notes": ["The gradients are for atoms at rest. Vzz is the tensor's principal value of largest size. A coupling is the size of eQVzz/h, for the isotope's tabulated quadrupole moment Q (Stone, IAEA, INDC(NDS)-0833, 2021).", "Spin–orbit coupling is left out, which can move the gradients at and beside Au and Sb. In our tests it moved some heavy elements' by next to nothing, and Bi's in Bi₂Se₃ by over half."], "caution": "Some of these results are doubtful; see the notes after them.", "structure": {"origin_choice": 2, "cell": {"a": 9.08, "c": 5.802}, "sites": [["Ba", "2a", 0.25, 0.25, 0.25], ["Au", "8g", 0.0389, 0.6193, 0.146], ["Sb", "8g", 0.0956, 0.6144, 0.6394]], "relaxed_in": "r²SCAN+rVV10", "starting_structure": "a calculated one from the Alexandria database"}, "values": {"sites": {"Ba": {"Vzz_1e21_V_per_m2": 8.3, "asymmetry": 0.0, "isotope": "137Ba", "quadrupole_coupling_size_MHz": 47.4, "highest_NQR_line_MHz": 23.7}, "Au": {"Vzz_1e21_V_per_m2": 25.1, "asymmetry": 0.91, "Vzz_axis": "at right angles to c", "isotope": "197Au", "quadrupole_coupling_size_MHz": 332, "highest_NQR_line_MHz": 187}, "Sb": {"Vzz_1e21_V_per_m2": -29.4, "asymmetry": 0.59, "isotope": "121Sb", "quadrupole_coupling_size_MHz": 386, "highest_NQR_line_MHz": 109}}}, "ground_state": {"method": "r²SCAN+rVV10", "program": "dft", "energy_above_hull_meV_per_atom": 108, "magnetic_order": "none"}, "notes_on_the_results": {"notes": ["By Löwdin's projections in the DFT code, Au's d orbitals hold 9.67 electrons, and dxy + dx²−y² − (dxz + dyz)/2 − dz² is −0.10, with z along the axis of Vzz. These counts move charge from anions to cations, so they compare only between sites with like neighbours, and to about 0.03 electron. A positive imbalance makes Vzz more positive, but uneven p orbitals, which aren't counted, often outweigh it.", "The gradient at Au is less sure than the known error says. Those of linear gold(I) were 11 to 38% too small, and those of square-planar gold(III) up to 1.9 mm/s off, most of all where the measured one is near zero.", "At Ba and Sb, a coarser mesh of k-points may change the gradient by up to a quarter, or by 0.04 × 10²¹ V/m² where it is small.", "Where the asymmetry is near 1, Vzz's sign and axis say little."]}, "run_times": {"this_property": ["r²SCAN+rVV10 single point with electric field gradients (18 atoms, 400 k-points): 2.4 min on 4 vCPUs (Intel Xeon).", "r²SCAN+rVV10 single point with electric field gradients on a coarser k-mesh as a check (18 atoms, 180 k-points): 24 s on 4 vCPUs (AMD EPYC).", "r²SCAN+rVV10 single point (18 atoms, 180 k-points): 23 s on 16 vCPUs (AMD EPYC).", "Together these used 17 vCPU-minutes."]}}